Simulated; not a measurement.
{"formula": "OsTc2O8", "space_group": "P-3m1", "property": "refractive index and optical absorption", "method": {"name": "r²SCAN+rVV10 by independent particles, moved to HSE06's gap, without excitons, local fields, phonons or spin–orbit coupling", "program": "dft", "known_error": "In our tests on 54 crystals with direct gaps over 1.2 eV, it missed the refractive index measured below the gap by 3% on average, while Abbe numbers were about a quarter too high, and absorption near the edge was often only half the measured."}, "notes": ["Local fields would lower the index and the absorption most for light polarised perpendicular to its layers. In our tests on four layered semiconductors, that index less the one within the layers was 0.2 to 0.6 too high, so a large birefringence may be half the real one, and a small one many times too small or of the wrong sign. If p, d or f levels of Os form a band edge, spin–orbit coupling mixes them, which can brighten a weak or forbidden transition, though not one that parity forbids, and can shrink the spread between polarisations.", "The onsets share the error of HSE06's gap. In our tests on 13 compounds of Ru, Rh or Os without moments, to which it gave under 2.3 eV, HSE06's gap was always wider than the measured one, by 0.35 eV on average."], "caution": "Some of these results are doubtful; see the notes after them.", "structure": {"cell": {"a": 5.671, "c": 5.562}, "sites": [["Os", "1a", 0, 0, 0], ["Tc", "2d", "1/3", "2/3", 0.299], ["O", "2d", "1/3", "2/3", 0.6053], ["O", "6i", 0.1639, 0.8361, 0.1976]], "relaxed_in": "r²SCAN+rVV10", "starting_structure": "a calculated one from the Alexandria database"}, "values": {"refractive_index_at_long_wavelengths": 5.09, "electronic_permittivity": 25.9, "refractive_index_at_589_nm": 2.23, "refractive_index_at_589_nm_by_polarisation": {"across c": 1.7, "along c": 3.51}, "birefringence_at_long_wavelengths": 2.464, "birefringence_at_589_nm": 1.814, "abbe_number": null, "onset_of_direct_absorption_at_1_per_μm_eV": 0.59, "onset_above_band_gap_eV": 0.01, "onset_of_direct_absorption_at_10_per_μm_eV": 0.8, "direct_absorption_at_589_nm_per_μm": 56, "efficiency_of_an_ideal_solar_cell_0.5_μm_thick_by_direct_absorption_percent": 17.7}, "ground_state": {"method": "r²SCAN+rVV10", "program": "dft", "energy_above_hull_meV_per_atom": 92, "magnetic_order": "none"}, "notes_on_the_results": {"notes": ["Every transition is moved up by 0.26 eV, which makes the least direct gap 0.57 eV, as in HSE06. That is also its band gap.", "The transition across r²SCAN+rVV10's least direct gap, at L, is weak: its Kane energy 2|p|²/m is 0.22 eV, as a mean over polarisations (0.33 across c and 0.00 along c). No transition at that point up to 3.0 eV higher has a mean Kane energy of 1 eV.", "Some polarisation reaches 1 per μm at 0.58 eV, and at 0.85 eV all of them do, a spread of 0.27 eV. By axis, it is first reached at 0.58 eV across c and 0.85 eV along c.", "Up to 8 eV, the mean ε₂, smoothed by 0.1 eV, has 5 peaks, of which the lowest in energy and the most prominent are 48 at 1.0 eV, 5.4 at 3.3 eV, 6.9 at 4.5 eV and 5.1 at 5.6 eV.", "Light of 589 nm lies above the direct gap, so the index there is the real part of a complex one, which we haven't tested and which can change fast with the wavelength. The mean index doesn't rise from 656 nm to 486, where it is 3.12 and 1.54, so it has no Abbe number.", "Sunlight (AM1.5G) offers 63.6 mA/cm² above the band gap of 0.57 eV, of which a film 500 nm thick on a mirror, with no reflection at its front, absorbs 62.8. With only the radiative loss of a perfect absorber with that gap, a film's efficiency would be 17.7%.", "Where absorption is strong near so narrow a direct gap, a small error in that gap changes the index greatly, even at long wavelengths. So the index, the permittivity and any birefringence may be far off.", "Spin–orbit coupling, which is left out, narrows the least direct gap by 0.06 eV, and may move the onsets by as much.", "The remaining notes are on the crystal's structure and ground state.", "In r²SCAN+rVV10, a gap as narrow as this crystal's is often half the real one, or less."]}, "run_times": {"this_property": ["HSE06 single point with band energies (11 atoms, 5×5×5 k-mesh, bands at 7 k-points): 37 s on 16 vCPUs (Intel Xeon).", "HSE06 single point (11 atoms, 5×5×5 k-mesh): 10 s on 16 vCPUs (AMD EPYC).", "r²SCAN+rVV10 single point with independent-particle optics (11 atoms, 180 k-points, 45-point k-mesh for the optics, 96 bands, k·p interpolation between the k-points): 27 s on 4 vCPUs (Intel Xeon).", "r²SCAN+rVV10 single point with independent-particle optics (11 atoms, 180 k-points, 1 k-point for the optics, 29 empty bands): 14 s on 4 vCPUs (Intel Xeon).", "Together these used 15 vCPU-minutes."]}}